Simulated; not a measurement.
{"formula": "Nb2MoMn", "space_group": "Fm-3m", "property": "magnetic ground state among collinear orders", "method": {"name": "r²SCAN", "program": "dft", "known_error": "On metals of V to Ni other than oxides and halides in our tests, it told rightly whether a magnet has a net moment or is an antiferromagnet in 82 of 96, made strong magnets' net moments 14% too large on average, and gave moments to 13 of 22 that have no magnetic order. Its competing phases and elements may have used any of our builds. Put on one zero, their energies agreed within 0.13 meV per atom in nine of ten, but about one magnetic run in fifty ended in another state."}, "notes": ["The moments are spins alone, and a site's is that within a sphere whose radius is about 0.4 of its atom's shortest bond.", "Moments that are too large can reverse the polarisation's sign, as they do in iron.", "In our tests r²SCAN made most magnetic metals' net moments too large, a few by over half. A weak moment can be several times too large, and even a large one may not be real."], "caution": "Some of these results are doubtful; see the notes after them.", "structure": {"cell": {"a": 6.307}, "sites": [["Nb", "8c", 0.25, 0.25, 0.25], ["Mo", "4a", 0, 0, 0], ["Mn", "4b", 0.5, 0.5, 0.5]], "relaxed_in": "r²SCAN", "starting_structure": "a calculated one from the Alexandria database"}, "values": {"magnetic_order": "ferromagnetic", "kind_of_order_is_decided_in_this_method": true, "net_moment_μB_per_formula_unit": 0.65, "magnetisation_T": 0.12, "site_moments_μB": {"Nb": -0.4, "Mo": 0.18, "Mn": 1.63}, "spin_polarisation_at_fermi_level_percent": -44, "list_of_orders": [{"order": "parallel spins", "energy_meV_per_magnetic_atom": 0}, {"order": "spins opposed in 2/3 of the Mn–Mn pairs at 4.46 Å and none at 6.31 Å (2.2 μB on Mn)", "energy_meV_per_magnetic_atom": 53}, {"order": "spins opposed in 1/3 of the Mn–Mn pairs at 4.46 Å and 1/3 at 6.31 Å", "energy_meV_per_magnetic_atom": 58}, {"order": "spins opposed in 2/3 of the Mn–Mn pairs at 4.46 Å and 1/3 at 6.31 Å", "energy_meV_per_magnetic_atom": 75}]}, "ground_state": {"method": "r²SCAN", "program": "dft", "energy_above_hull_meV_per_atom": 72}, "notes_on_the_results": {"notes": ["By their coarse meshes of k-points, the list's energies can be several meV off.", "The polarisation is averaged over about 0.1 eV, and is negative since it favours the minority spin.", "The opposed moments on Nb are too small to count in the order's name, and over 0.5 μB they would make it ferrimagnetic.", "This is the lowest state found from ten collinear starts. The list's distances and energies, per Mn, are from rougher runs with fewer k-points, on the structure relaxed from parallel spins. With the two compared states relaxed and with the full k-points, the best other state lies 50 meV per Mn higher. The list leaves out further states, from +98 up."]}}